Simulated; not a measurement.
{"formula": "RbLi6(BO3)2F", "space_group": "Pnma", "property": "effective masses", "method": {"name": "r²SCAN without spin–orbit coupling or phonons, as the bare bands' conductivity masses, averaged over each edge's carriers at 300 K", "program": "The DFT code and BoltzTraP2 26.3.1", "known_error": "We have no test on bands as narrow as its holes', whose masses depend strongly on the functional, and whose real carriers often hop as small polarons, while in our tests the electrons' masses of 12 semiconductors were 8% off HSE06's."}, "notes": ["A carrier's mass is the harmonic mean over directions.", "The distance to the next band is the least at one k-point, among the states within 0.1 eV of the edge.", "Values are capped at 50 mₑ. A heavier mass is only rough, and the interpolation's noise can make it far too light.", "Coordinates of k are in the reciprocal axes of the conventional cell.", "The remaining notes are on the crystal's structure and ground state.", "The gap in r²SCAN is typically 20 to 30% too narrow, by our tests."], "structure": {"cell": {"a": 8.427, "b": 15.972, "c": 5.08}, "sites": [["Rb", "4c", 0.1245, 0.25, 0.1127], ["Li", "8d", 0.0729, 0.0579, 0.8636], ["Li", "8d", 0.2001, 0.0372, 0.2981], ["Li", "8d", 0.2135, 0.6391, 0.1176], ["B", "8d", 0.0704, 0.587, 0.5946], ["O", "8d", 0.071, 0.1055, 0.5229], ["O", "8d", 0.0776, 0.5713, 0.8642], ["O", "8d", 0.2096, 0.5773, 0.4518], ["F", "4c", 0.3171, 0.25, 0.5907]], "relaxed_in": "r²SCAN", "starting_structure": "a measured one from the Crystallography Open Database"}, "values": {"electron_mass_mₑ": 0.63, "electron_masses_by_direction_mₑ": {"along b": 0.56, "along a": 0.65, "along c": 0.7}, "electron_density_of_states_mass_mₑ": 0.63, "effective_density_of_conduction_states_at_300_K_per_cm3": 1.3e+19, "conduction_bottom_at": "Γ", "distance_to_the_next_conduction_band_eV": 0.35, "hole_mass_mₑ": 3.3, "hole_masses_by_direction_mₑ": {"along a": 1.6, "along c": 3.9, "along b": "over 50"}, "hole_density_of_states_mass_mₑ": 7.8, "effective_density_of_valence_states_at_300_K_per_cm3": 5.5e+20, "valence_top_at": "near k = (0, 0, 0.4)", "distance_to_the_next_valence_band_eV": 0.0}, "ground_state": {"method": "r²SCAN", "program": "dft", "energy_above_hull_meV_per_atom": 5, "magnetic_order": "none"}, "notes_on_the_results": {"notes": ["Holes, whose edge lies at a point near k = (0, 0, 0.4): 1.56 mₑ along a, 3.89 along c and 1400 along b, with a harmonic mean of 3.34. Their density-of-states mass, with all bands and valleys, is 7.81 mₑ. Two bands meet at the edge, to within 5 meV."]}, "run_times": {"this_property": ["r²SCAN single point with band energies, 6 runs (64 atoms, 12 k-points): from 15 s (bands at 24 k-points) to 84 s (bands at 320 k-points) on 16 vCPUs (AMD EPYC), summing to 5.7 min.", "r²SCAN single point with band energies (64 atoms, 12 k-points, bands at 1 k-point): 15 s on 4 vCPUs (AMD EPYC).", "BoltzTraP2, band interpolation and Boltzmann transport (64 atoms, 10 bands, 428 irreducible k-points): 8 s on 4 vCPUs (AMD EPYC).", "Together these used 92 vCPU-minutes."]}}